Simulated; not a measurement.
{"formula": "Sr2La3NpN6", "space_group": "C2/m", "property": "relaxed structure and formation energy", "method": {"name": "r²SCAN", "program": "dft", "known_error": "On compounds of Pa to Cm in our tests, with or without rVV10, it missed over 50 measured formation enthalpies by 0.07 to 0.08 eV per atom and 147 volumes by 2.2% on average."}, "notes": ["A learned potential took the relaxation's first steps, and DFT finished it. No distortion of lower symmetry was looked for, except any that an order of spins or orbitals brings, so the crystal may be unstable against one.", "The values with spin–orbit coupling rest on a further run, with no atom moved and the spins started along c. All the others leave it out. With Pa to Cm we haven't tested the coupling's effect on the formation energy against measurement, and it can differ much between functionals and between programs.", "The hull is built from a list of measured and predicted phases of these elements, in the same method. Most of those were relaxed by a learned potential and then loosely by DFT, which in a few left the potential's cell as it was.", "In our tests the cohesive energies of Th to Cm missed by up to 1 eV per atom.", "A label such as La1 counts that element's sites, in the structure's order.", "Our list of phases has no other structure of this formula, so none was compared.", "A partly filled 5f shell has several states in r²SCAN, and a calculation can end in one that is up to 0.1 eV per atom above the lowest, with another gap and another ranking of the magnetic orders.", "The moments on neptunium are the spins alone, without the orbital moment, which opposes the spin and is usually as large or larger. The real moments on neptunium, and their order, may be quite different, or they may vanish.", "Neptunium has no stable isotope, so this crystal is radioactive.", "r²SCAN can choose the wrong magnetic order, or give one to a crystal that really has none."], "caution": "Some of these results are doubtful; see the notes after them.", "values": {"formation_energy_eV_per_atom": -1.385, "energy_above_hull_meV_per_atom": 19, "cohesive_energy_eV_per_atom": 5.43, "band_gap_eV": 0.4, "gap_is_direct": true, "least_direct_gap_eV": 0.4, "density_g_per_cm3": 7.06, "volume_Å3_per_atom": 17.89, "magnetic_order": "antiferromagnetic", "kind_of_order_is_decided_in_this_method": false, "net_moment_μB_per_formula_unit": 0.0, "formation_energy_with_spin_orbit_eV_per_atom": -1.397, "band_gap_with_spin_orbit_eV": 0.31, "dimensions_of_bonding": 3, "is_polar": false, "nearest_neighbours_Å": {"Np–N": 2.23, "La–N": 2.42, "Sr–N": 2.71}, "neighbours": {"Sr": "6 N (2 at 2.71 and 4 at 2.74 Å) [SrN₆ octahedron, angles 73 to 96°]", "La1": "6 N (4 at 2.57 and 2 at 2.68 Å), 6 La (4 at 3.67 and 2 at 3.79 Å), 2 Np at 3.68 Å and 4 Sr at 3.69 Å [LaN₆ octahedron, angles 73 to 107°]", "La2": "6 N (2 at 2.42, 2 at 2.55 and 2 at 3.06 Å), 6 La at 3.52 to 3.80 Å, 2 Np at 3.65 Å and 4 Sr (2 at 3.68 and 2 at 3.74 Å) [LaN₆ octahedron, uneven bonds, angles 82 to 95°]", "Np": "6 N (4 at 2.23 and 2 at 2.59 Å) and 6 La (4 at 3.65 and 2 at 3.68 Å) [NpN₆ octahedron, uneven bonds, angles 85 to 95°]", "N1": "3 La (2 at 2.42 and 1 at 2.68 Å), 1 Np at 2.59 Å and 2 Sr at 2.74 Å", "N2": "1 Np at 2.23 Å, 3 La (1 at 2.55, 1 at 2.57 and 1 at 3.06 Å) and 2 Sr at 2.71 and 2.74 Å"}, "shortest_distances_of_other_pairs_Å": {"Sr–Sr": 3.69, "Sr–Np": 3.71}, "lowest_mixture_of_other_formulas": [{"formula": "Sr3La2NpN6", "space_group": "C2/m", "share_of_atoms": 0.5, "formation_energy_eV_per_atom": -1.327, "structure_is_from": "Alexandria"}, {"formula": "LaN", "space_group": "I4mm", "share_of_atoms": 0.333, "formation_energy_eV_per_atom": -1.531, "structure_is_from": "our own calculations"}, {"formula": "SrNpN2", "space_group": "R-3m", "share_of_atoms": 0.167, "formation_energy_eV_per_atom": -1.385, "structure_is_from": "OQMD"}], "energy_above_that_mixture_meV_per_atom": 19}, "structure": {"cell": {"a": 6.431, "b": 11.106, "c": 6.396, "beta": 109.94}, "sites": [["Sr", "4g", 0, 0.1663, 0], ["La", "2c", 0, 0, 0.5], ["La", "4h", 0, 0.3415, 0.5], ["Np", "2b", 0, 0.5, 0], ["N", "4i", 0.2787, 0, 0.2703], ["N", "8j", 0.2113, 0.362, 0.2286]], "relaxed_in": "r²SCAN", "before_relaxation": {"source": "a calculated one from the Alexandria database", "space_group": "C2/m", "cell": {"a": 6.395, "b": 11.106, "c": 6.339, "beta": 109.58}, "sites": [["Sr", "4g", 0, 0.1668, 0], ["La", "2c", 0, 0, 0.5], ["La", "4h", 0, 0.3391, 0.5], ["Np", "2b", 0, 0.5, 0], ["N", "4i", 0.2949, 0, 0.2511], ["N", "8j", 0.2119, 0.3647, 0.2269]]}}, "notes_on_the_results": {"notes": ["Through its 6 N, Sr shares edges with 3 Sr, 6 La and 3 Np, and corners with 6 La. Through its 6 N, each La shares edges with 4 Sr, 6 La and 2 Np, and corners with 4 Sr and 2 Np. Through its 6 N, Np shares edges with 6 Sr and 6 La, and corners with 6 La.", "The formation energy is relative to fcc Sr (ferromagnetic in r²SCAN, unlike the real metal; the moments lower that metal by about 8 meV per Sr atom), double hcp La, α-Np and N₂ molecules.", "The LaN in the mixture lies 12 meV per atom below a measured form, which is in space group Fm-3m (COD 1537959).", "The magnetic order is undecided, since the lowest states are too close to rank with confidence.", "The gap depends on the order: in r²SCAN and on the same k-points, another state, with a net moment of 2.0 μB per formula unit, has a gap that is 0.22 eV narrower.", "Its gap is called direct or indirect in the zone of the magnetic cell, which is twice as large as the crystal's primitive cell and folds its bands. r²SCAN puts the filled 5f levels of neptunium too high and the empty ones too low, so the real gap may be much wider than r²SCAN's.", "Spin–orbit coupling changes the gap by at most a third, and on average narrows the direct gaps by under a third of the least one, so the bands are taken not to be inverted by it."]}, "run_times": {"relaxation_and_ground_state": ["The learned potential PET-OMat, first guess at the structure, which DFT may not use (12 atoms): 14 s on 4 vCPUs (AMD EPYC).", "r²SCAN single point, 3 runs (12 atoms): from 26 s (4×4×4 k-mesh, light settings) to 80 s (60 k-points, spin-polarised) on 4 vCPUs (Intel Xeon), summing to 2.9 min.", "r²SCAN single point, 14 runs (spin-polarised): from 44 s to 2.2 min (both of those: 24 atoms, 32 k-points, light settings) on 16 vCPUs, summing to 18 min.", "r²SCAN relaxation (12 atoms, 192 k-points, spin-polarised, 15 steps): 8.9 min on 16 vCPUs (Intel Xeon).", "r²SCAN single point with band energies, 4 runs (24 atoms, spin-polarised): from 35 s (32 k-points, bands at 10 k-points) to 1.8 min (96 k-points, bands at 119 k-points) on 16 vCPUs (Intel Xeon), summing to 4.8 min.", "r²SCAN+SOC single point with band energies, 2 runs (24 atoms, 32 k-points): 13 min (bands at 10 k-points) and 45 min (with a search for the band edges over many further k-points) on 16 vCPUs (Intel Xeon).", "Together these used 24 vCPU-hours."]}}